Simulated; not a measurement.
{"formula": "Sr3YCo2O8", "space_group": "Pm", "property": "band gap", "method": {"name": "HSE06, without phonons or spin–orbit coupling", "program": "dft", "known_error": "In our tests HSE06 and r²SCAN disagreed on which magnets are half-metals, as on Co₂MnSi and Co₂FeSi, and we have no test of one spin's gap against measurement."}, "notes": ["HSE06 exaggerates a metal's splitting of the spins, and can make a half-metal of one that really has no such gap, or no moments.", "The calculation keeps the crystal's symmetry, so it could miss a gap that needs orbitals or charges to order, or atoms to pair.", "The remaining notes are on the crystal's structure and ground state.", "r²SCAN+U can choose the wrong magnetic order, or give one to a crystal that really has none.", "With a U, an order of the d orbitals can distort a crystal far more than it really does."], "caution": "Some of these results are doubtful; see the notes after them.", "structure": {"cell": {"a": 5.386, "b": 5.372, "c": 6.627, "beta": 113.9}, "sites": [["Sr", "1a", 0, 0, 0], ["Sr", "1a", 0.2822, 0, 0.5716], ["Sr", "1b", 0.4915, 0.5, 0.9934], ["Y", "1b", 0.7935, 0.5, 0.5502], ["Co", "1a", 0.6388, 0, 0.2837], ["Co", "1b", 0.1378, 0.5, 0.2799], ["O", "1a", 0.4758, 0, 0.9717], ["O", "1a", 0.8072, 0, 0.601], ["O", "1b", 0.2627, 0.5, 0.5971], ["O", "1b", 0.9675, 0.5, 0.9298], ["O", "2c", 0.4087, 0.2607, 0.3044], ["O", "2c", 0.8847, 0.2572, 0.2849]], "relaxed_in": "r²SCAN+U (U = 2.3 eV on Co)", "starting_structure": "a calculated one from the Materials Project"}, "values": {"band_gap_eV": 0.0, "gap_of_one_spin_eV": 3.43, "sizes_of_the_largest_moments_within_atomic_spheres_μB": {"Co": 1.69, "O": 0.14}}, "ground_state": {"method": "r²SCAN+U", "program": "dft", "energy_above_hull_meV_per_atom": 39, "band_gap_eV": 0.0, "magnetic_order": "ferromagnetic", "kind_of_order_is_decided_in_this_method": false}, "notes_on_the_results": {"notes": ["It is a half-metal in HSE06: the minority spin has a gap of 3.43 eV, with the Fermi level about 1.0 eV above the gap's lower edge.", "HSE06's state is the lower of two that were found with the d or f orbitals filled differently, by 2 meV per atom.", "In r²SCAN+U it is a half-metal too.", "The remaining notes are on the crystal's structure and ground state.", "The crystal's relaxation began in space group Amm2 with 14 atoms in the primitive cell, and didn't keep that symmetry.", "Another structure of this formula, one from the Materials Project in space group P1, lies 8 meV per atom below the crystal.", "The magnetic order is undecided, since the lowest states are too close to rank with confidence.", "The crystal comes out as a metal with its U, which suits insulators: a U favours moments, and an order of charges or orbitals that would open a gap can be missed."]}, "run_times": {"this_property": ["HSE06 single point with band energies, 2 runs (14 atoms, 100 k-points, bands at 11 k-points, spin-polarised): 1.8 to 2.5 min each on 16 vCPUs (AMD EPYC).", "PBEsol+U single point, 6 runs (14 atoms, 20 k-points, spin-polarised): 10 to 16 s each on 4 vCPUs (AMD EPYC), summing to 83 s.", "PBEsol+U search for the lowest filling of the orbitals (14 atoms, 20 k-points, spin-polarised, light settings): 5.3 min on 4 vCPUs (AMD EPYC).", "Together these used 96 vCPU-minutes."]}}